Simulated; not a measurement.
{"formula": "Nb5IrPt4", "space_group": "P4/mmm", "property": "Mössbauer parameters", "of": {"nucleus": "193Ir"}, "method": {"name": "r²SCAN", "program": "dft", "known_error": "These runs use's own PAW data, which differ from the ground state's."}, "notes": ["Spin–orbit coupling is left out, which can move the gradients at and beside Ir and Pt. In our tests it moved some heavy elements' by next to nothing, and Bi's in Bi₂Se₃ by over half."], "values": {"sites": {"Ir": {"isomer_shift_mm_per_s": 1.19, "quadrupole_splitting_mm_per_s": 0.41, "Vzz_1e21_V_per_m2": 2.66, "asymmetry": 0, "Vzz_axis": "along c"}}}, "structure": {"cell": {"a": 2.814, "c": 20.329}, "sites": [["Nb", "1a", 0, 0, 0], ["Nb", "2g", 0, 0, 0.2017], ["Nb", "2g", 0, 0, 0.4044], ["Ir", "1d", 0.5, 0.5, 0.5], ["Pt", "2h", 0.5, 0.5, 0.1007], ["Pt", "2h", 0.5, 0.5, 0.3015]], "relaxed_in": "r²SCAN", "starting_structure": "a calculated one from the Alexandria database"}, "ground_state": {"method": "r²SCAN", "program": "dft", "energy_above_hull_meV_per_atom": 0, "magnetic_order": "none"}, "notes_on_the_results": {"notes": ["The parameters are for atoms at rest. Velocities are for the γ ray of 73 keV. The splitting has the sign of eQVzz, for the ground level's tabulated quadrupole moment Q of +751 mb (Stone, IAEA, INDC(NDS)-0833, 2021).", "At Ir, a coarser mesh of k-points changes the quadrupole splitting by 0.05 mm/s.", "By Löwdin's projections in the DFT code, Ir's d orbitals hold 7.86 electrons, and dxy + dx²−y² − (dxz + dyz)/2 − dz² is +0.05, with z along the axis of Vzz. These counts move charge from anions to cations, so they compare only between sites with like neighbours, and to about 0.03 electron. A positive imbalance makes Vzz more positive, but uneven p orbitals, which aren't counted, often outweigh it.", "The isomer shift is against Ir metal, from the density at the nucleus by a straight line that is fitted to the measured shifts of 7 sites. So few sites make the known error itself unsure, and five of them are complex ions, which we calculated in salts of our own choice."]}, "run_times": {"this_property": ["r²SCAN single point with electric field gradients (10 atoms, 2,646 k-points): 2.4 min on 4 vCPUs (Intel Xeon).", "r²SCAN single point with electric field gradients on a coarser k-mesh as a check (10 atoms, 1,156 k-points): 2.3 min on 4 vCPUs (Intel Xeon).", "r²SCAN single point (10 atoms, 676 k-points): 34 s on 4 vCPUs (AMD EPYC).", "Together these used 21 vCPU-minutes."]}}